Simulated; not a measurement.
{"material": "amorphous SiO₂/largely crystalline HfO₂ with an oxide layer of 50% B and 50% Pa, at 3.6×10¹⁴ cations/cm²", "family": "thinner and thicker dipole layers between amorphous silica and largely crystalline hafnia", "design": {"dopant": "Pa", "codopant": "B", "share": 50, "cations": 4}, "added_cations_1e14_per_cm2": {"B": 1.81, "Pa": 1.81}, "method": "Learned potentials made this structure. NEP89 quenched the two films, and PET-MAD relaxed them, and then, with every mass set to 25 u, melted the middle of the stack at 5000 K, held it at 3200 K for 4.5 ps, cooled it to 1400 K in 9 ps and then to 100 K, and relaxed it. r²SCAN at 500 eV (PAW, Γ point, dipole correction) then relaxed it for up to 12 steps, towards 0.12 eV/Å. Atoms tagged 0 stayed where the potentials put them, and those tagged 2 moved as one body. The undoped stacks' and crystalline oxides' values were calculated beforehand in the DFT code, with the same PAW files. A threshold shift is the vacuum step of a blank, which is the same stack with a layer of HfO₂, less this stack's. The blank's layer has as many cations as this one. What HSE06 adds to the blank is taken from a blank with eight. No cell was tested for whether bonds still join the silica to the hafnia.", "check_against_measurements": "At this dose the method failed its check. With La, Al and Y, mean shifts from the blank were 0.165 V off, where predicting no shift gives 0.166, though the three came out in the measured order. From the stack with no layer, which wasn't the check's zero, they were 0.05 V off. The measured values were interpolated or scaled from other doses, and the other elements and quantities are unchecked at this one. No measured shift was compared for B. No measured shift was compared for Pa.", "limits": "There is no silicon channel, gate metal or fixed charge, and the layer was put at the interface by hand. The potentials have no explicit long-range electrostatics. PET-MAD's energies favour large dipoles more than r²SCAN's do, so it probably exaggerates differences between layers. The slab's free faces can set its gap. The melt's height is fixed by an assumed volume for each oxide, which the added thickness mostly repeats.", "note": "This is one small glass. Its step scatters from glass to glass by 0.6 to 1.2 V, depending on the layer, so only the mean of many is a prediction. A state's shares are as the DFT code divides it among the atoms, and another division would give other shares.", "zero_of_the_shifts": "The blank only adds HfO₂ to HfO₂, which should shift nothing, yet its vacuum step lies 0.21 ± 0.05 V from that of the stack with no layer, for an unknown cause. So the zero of these shifts is unsure by about that much, and those from the blank were mostly more negative than the measured ones.", "threshold_shift_of_all_cells_V": {"mean": -0.231, "standard_error": 0.065, "cells": 126, "mean_from_the_stack_with_no_layer": -0.014}, "r2SCAN": {"vacuum_step_hafnia_less_silica_eV": -0.304, "slab_gap_eV": 3.322, "highest_filled_state_shares": {"O": 0.93, "Si": 0.0, "Hf": 0.03, "Pa": 0.04, "B": 0.0}, "lowest_empty_state_shares": {"O": 0.13, "Si": 0.0, "Hf": 0.03, "Pa": 0.84, "B": 0.0}, "threshold_shift_V": -1.071, "largest_force_left_eV_per_angstrom": 0.11, "dopants": {"B": {"effective_coordination_number": 2.47, "oxygen_bond_angstrom": 1.314, "share_of_its_oxygens_on_Si": 0.0, "share_of_its_oxygens_on_Hf": 0.8}, "Pa": {"effective_coordination_number": 6.85, "oxygen_bond_angstrom": 2.25, "share_of_its_oxygens_on_Si": 0.0, "share_of_its_oxygens_on_Hf": 0.92}}, "Si_O_Si_bridges": 48, "oxygens_on_one_Si": 0, "O_O_bonds": 0}, "structure_from_the_learned_potentials": {"cell_angstrom": [10.5, 10.5, 28.0], "elements": "O O O O Si O O Si O O O Si O O Si O O Si O O O O O O O O O O Si O Si O Si O O Si O Si O O O O Si O Si O O Si O O Si Si Si O O Si O O O O O Si Si O Si Si O Si Si Si O O O O O O O O O O Hf Hf Hf Hf Hf O Hf O O Hf Hf O O O O O O O O Hf O O O Hf Hf O Hf O O Hf Hf O Hf O O Hf O O O O O O Hf O O Hf Hf Hf O O Hf Hf Hf O Hf O O O O O O O O O Pa O O O Pa O O O B O B O", "tags": "010000101011000010001100101101100111011101101010101010001111111000110110212121212221211122121222221122121221111222212111122112112111222211111221111111111111", "positions_angstrom": [[1.927, 1.31, 7.718], [8.355, 8.261, 12.209], [3.949, 4.829, 5.946], [0.362, 1.265, 5.597], [1.901, 1.433, 6.085], [4.692, 8.739, 5.462], [6.05, 2.918, 15.301], [2.369, 4.428, 6.076], [1.15, 1.421, 12.233], [0.579, 6.617, 7.52], [0.973, 6.534, 11.743], [5.545, 5.348, 11.708], [9.398, 4.539, 7.297], [5.057, 4.369, 8.147], [8.849, 8.543, 6.142], [2.846, 0.21, 5.57], [0.989, 9.174, 12.071], [0.757, 1.27, 8.834], [10.086, 7.746, 5.421], [2.122, 8.178, 5.941], [9.381, 0.231, 11.894], [9.078, 5.606, 11.871], [7.41, 8.107, 5.509], [7.438, 3.297, 8.523], [5.344, 2.589, 10.065], [5.612, 6.641, 6.756], [4.954, 7.861, 9.533], [2.541, 7.982, 10.332], [5.364, 5.053, 6.716], [0.609, 3.979, 11.95], [4.501, 2.692, 11.44], [6.166, 9.104, 7.58], [8.04, 3.655, 7.046], [2.964, 3.033, 11.174], [0.047, 5.164, 9.636], [8.89, 8.186, 9.307], [9.86, 1.13, 8.029], [0.457, 0.101, 11.559], [4.594, 1.203, 12.136], [0.801, 2.572, 9.795], [2.357, 2.89, 5.523], [8.232, 9.554, 9.893], [8.004, 6.776, 11.611], [6.804, 4.389, 6.235], [1.391, 2.756, 11.298], [1.598, 4.3, 7.532], [4.473, 8.984, 11.864], [5.981, 8.136, 6.273], [6.759, 10.379, 11.912], [1.528, 5.65, 5.322], [5.231, 10.345, 11.408], [9.491, 1.085, 6.442], [6.073, 3.778, 9.246], [8.904, 10.156, 5.99], [3.611, 9.394, 7.768], [0.962, 7.053, 6.003], [4.158, 0.363, 17.016], [10.398, 8.055, 9.9], [7.996, 6.997, 9.981], [0.848, 0.099, 9.96], [6.297, 4.946, 10.327], [8.172, 9.734, 11.514], [4.039, 7.75, 10.87], [8.875, 8.168, 7.716], [4.966, 9.235, 8.659], [0.256, 5.11, 8.035], [4.234, 6.282, 11.516], [0.04, 5.312, 11.263], [3.306, 9.262, 6.169], [1.082, 7.952, 11.002], [5.106, 10.416, 9.775], [8.444, 2.309, 6.222], [2.566, 6.554, 22.616], [2.686, 8.078, 15.078], [2.562, 1.305, 22.619], [0.515, 2.757, 17.064], [6.064, 8.994, 22.675], [9.64, 0.432, 18.86], [4.311, 1.344, 20.665], [9.021, 8.084, 15.555], [9.564, 5.183, 21.145], [4.314, 2.597, 22.249], [0.815, 7.846, 22.247], [9.478, 4.011, 16.441], [7.813, 7.847, 22.246], [2.598, 6.68, 16.993], [0.681, 6.671, 18.387], [8.196, 2.723, 17.336], [7.813, 1.347, 20.664], [0.814, 2.596, 22.248], [1.044, 1.5, 18.635], [2.565, 8.995, 22.678], [2.551, 5.616, 19.034], [0.816, 4.068, 20.859], [0.81, 1.346, 20.663], [2.564, 3.746, 22.676], [9.563, 6.551, 22.617], [7.811, 6.596, 20.662], [6.322, 7.756, 18.204], [2.592, 9.435, 16.544], [6.062, 6.553, 22.617], [9.564, 3.742, 22.67], [2.577, 0.239, 19.082], [2.566, 10.433, 21.15], [9.761, 9.567, 16.962], [6.064, 1.304, 22.619], [6.064, 5.183, 21.146], [9.309, 7.83, 18.249], [9.599, 5.37, 19.052], [7.855, 6.47, 18.522], [4.219, 1.611, 18.612], [7.814, 9.32, 20.859], [6.064, 10.433, 21.149], [9.565, 8.991, 22.67], [6.065, 3.745, 22.674], [7.68, 1.226, 18.539], [4.312, 6.594, 20.66], [7.795, 5.268, 16.813], [6.091, 5.329, 19.038], [2.518, 2.911, 15.062], [4.721, 5.327, 16.922], [4.314, 4.068, 20.859], [4.314, 7.845, 22.247], [9.904, 0.132, 15.249], [6.06, 2.573, 18.652], [7.814, 2.597, 22.247], [5.833, 9.452, 17.066], [6.196, 3.88, 17.087], [4.314, 9.318, 20.86], [0.441, 5.382, 16.836], [0.72, 1.578, 15.231], [4.429, 6.644, 18.409], [9.566, 10.433, 21.147], [0.818, 9.319, 20.86], [2.564, 5.182, 21.146], [7.814, 4.069, 20.858], [4.075, 8.513, 17.646], [4.266, 2.882, 16.957], [1.103, 0.379, 16.962], [2.596, 0.357, 14.913], [0.992, 8.511, 17.474], [9.564, 1.301, 22.62], [0.813, 6.594, 20.662], [2.545, 2.836, 18.698], [2.572, 4.333, 16.703], [2.664, 5.622, 14.953], [5.693, 0.03, 15.186], [9.959, 3.124, 14.802], [4.432, 1.579, 15.0], [5.947, 0.078, 18.957], [6.512, 8.065, 15.526], [5.096, 3.909, 12.364], [2.655, 6.829, 15.577], [6.664, 6.288, 12.398], [7.767, 8.029, 15.449], [7.768, 10.205, 17.185]]}, "structure_after_r2SCAN": {"cell_angstrom": [10.5, 10.5, 28.0], "elements": "O O O O Si O O Si O O O Si O O Si O O Si O O O O O O O O O O Si O Si O Si O O Si O Si O O O O Si O Si O O Si O O Si Si Si O O Si O O O O O Si Si O Si Si O Si Si Si O O O O O O O O O O Hf Hf Hf Hf Hf O Hf O O Hf Hf O O O O O O O O Hf O O O Hf Hf O Hf O O Hf Hf O Hf O O Hf O O O O O O Hf O O Hf Hf Hf O O Hf Hf Hf O Hf O O O O O O O O O Pa O O O Pa O O O B O B O", "tags": "010000101011000010001100101101100111011101101010101010001111111000110110212121212221211122121222221122121221111222212111122112112111222211111221111111111111", "positions_angstrom": [[1.927, 1.31, 7.718], [8.368, 8.275, 12.18], [3.949, 4.829, 5.946], [0.362, 1.265, 5.597], [1.901, 1.433, 6.085], [4.692, 8.739, 5.462], [6.54, 2.727, 14.997], [2.369, 4.428, 6.076], [1.202, 1.403, 12.228], [0.579, 6.617, 7.52], [1.006, 6.528, 11.72], [5.563, 5.343, 11.709], [9.398, 4.539, 7.297], [5.057, 4.369, 8.147], [8.849, 8.543, 6.142], [2.846, 0.21, 5.57], [0.999, 9.165, 12.061], [0.757, 1.27, 8.834], [10.086, 7.746, 5.421], [2.122, 8.178, 5.941], [9.403, 0.252, 11.848], [9.105, 5.621, 11.877], [7.41, 8.107, 5.509], [7.438, 3.297, 8.523], [5.347, 2.588, 10.034], [5.612, 6.641, 6.756], [4.97, 7.86, 9.522], [2.569, 7.992, 10.33], [5.364, 5.053, 6.716], [0.634, 3.981, 11.929], [4.514, 2.7, 11.406], [6.166, 9.104, 7.58], [8.04, 3.655, 7.046], [2.977, 3.022, 11.138], [0.046, 5.161, 9.63], [8.914, 8.18, 9.306], [9.86, 1.13, 8.029], [0.477, 0.089, 11.549], [4.628, 1.206, 12.086], [0.796, 2.565, 9.798], [2.357, 2.89, 5.523], [8.259, 9.552, 9.869], [8.022, 6.78, 11.602], [6.804, 4.389, 6.235], [1.408, 2.756, 11.291], [1.598, 4.3, 7.532], [4.524, 8.981, 11.838], [5.981, 8.136, 6.273], [6.788, 10.416, 11.842], [1.528, 5.65, 5.322], [5.259, 10.343, 11.368], [9.491, 1.085, 6.442], [6.08, 3.785, 9.242], [8.904, 10.156, 5.99], [3.611, 9.394, 7.768], [0.962, 7.053, 6.003], [4.606, 0.204, 16.65], [10.428, 8.053, 9.882], [8.02, 6.988, 9.971], [0.878, 0.099, 9.952], [6.309, 4.947, 10.32], [8.198, 9.749, 11.486], [4.063, 7.742, 10.866], [8.875, 8.168, 7.716], [4.966, 9.235, 8.659], [0.256, 5.11, 8.035], [4.254, 6.27, 11.492], [0.06, 5.315, 11.258], [3.306, 9.262, 6.169], [1.107, 7.949, 10.991], [5.105, 10.43, 9.745], [8.444, 2.309, 6.222], [2.998, 6.376, 22.238], [3.042, 7.887, 14.72], [2.994, 1.127, 22.241], [0.968, 2.628, 16.726], [6.496, 8.816, 22.297], [10.077, 0.253, 18.491], [4.743, 1.166, 20.287], [9.53, 7.913, 15.141], [9.996, 5.005, 20.767], [4.746, 2.42, 21.871], [1.247, 7.668, 21.868], [9.904, 3.861, 16.115], [8.245, 7.669, 21.868], [3.001, 6.492, 16.646], [1.111, 6.52, 18.005], [8.662, 2.589, 17.06], [8.245, 1.169, 20.286], [1.246, 2.418, 21.869], [1.471, 1.325, 18.267], [2.997, 8.817, 22.3], [2.979, 5.393, 18.647], [1.248, 3.89, 20.48], [1.242, 1.168, 20.285], [2.996, 3.568, 22.298], [9.995, 6.373, 22.239], [8.243, 6.418, 20.284], [6.738, 7.587, 17.854], [3.014, 9.286, 16.159], [6.494, 6.375, 22.238], [9.996, 3.564, 22.292], [3.007, 0.054, 18.694], [2.998, 10.255, 20.772], [10.199, 9.414, 16.571], [6.496, 1.126, 22.241], [6.496, 5.005, 20.768], [9.736, 7.658, 17.841], [10.019, 5.2, 18.67], [8.286, 6.306, 18.15], [4.657, 1.436, 18.254], [8.246, 9.142, 20.481], [6.496, 10.255, 20.771], [9.997, 8.813, 22.292], [6.497, 3.567, 22.295], [8.12, 1.049, 18.177], [4.744, 6.416, 20.282], [8.216, 5.11, 16.441], [6.526, 5.151, 18.653], [2.936, 2.733, 14.766], [5.122, 5.15, 16.569], [4.746, 3.89, 20.481], [4.746, 7.667, 21.869], [10.343, -0.022, 14.849], [6.494, 2.386, 18.29], [8.246, 2.42, 21.869], [6.283, 9.27, 16.69], [6.624, 3.73, 16.755], [4.746, 9.14, 20.482], [0.88, 5.218, 16.48], [1.153, 1.434, 14.87], [4.856, 6.483, 18.028], [9.998, 10.255, 20.769], [1.25, 9.141, 20.482], [2.996, 5.004, 20.768], [8.246, 3.891, 20.48], [4.518, 8.324, 17.192], [4.698, 2.719, 16.598], [1.511, 0.219, 16.59], [3.03, 0.186, 14.572], [1.429, 8.359, 17.109], [9.996, 1.123, 22.241], [1.245, 6.416, 20.284], [2.985, 2.647, 18.338], [2.98, 4.148, 16.402], [3.082, 5.43, 14.618], [6.09, -0.185, 14.813], [10.358, 2.962, 14.48], [4.883, 1.416, 14.718], [6.378, -0.103, 18.579], [7.023, 7.868, 15.189], [5.124, 3.891, 12.34], [3.042, 6.64, 15.226], [6.685, 6.286, 12.382], [8.274, 7.846, 15.077], [8.216, 10.044, 16.808]]}, "run_times": ["melt and quench of 2 cells with the learned potential PET-MAD, 64 runs (156 atoms): 2,902 to 4,770 s each on 4 vCPUs (AMD EPYC).", "r²SCAN relaxation, 127 runs (156 atoms): 248 to 3,036 s each on 16 vCPUs (AMD EPYC, Intel Xeon).", "HSE06 single point, 4 runs (156 atoms): 382 to 562 s each on 16 vCPUs (AMD EPYC)."]}